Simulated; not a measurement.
{"formula": "Zr3InCN", "space_group": "P-3m1", "property": "Bader charges", "method": {"name": "r²SCAN, with Bader's analysis of the density", "program": "our DFT code", "known_error": "In our tests on over 100 crystals, our DFT code's and VASP's mean charges of an element differed by 0.01 e in the median, and by about 0.3 e at most, in perchlorates, where our DFT code's match a calculation with all the electrons."}, "notes": ["Sites are numbered by element in the order of the structure's list, and are given only where an element's atoms differ by 0.05 e or more.", "A Bader charge is not an oxidation state: in a salt it's usually smaller, and in an alloy it also counts how the atoms share the space.", "Our own script averages the atoms' charges, and gives any maximum of the density on a bond between two like atoms of a non-metal or metalloid to those atoms.", "Electrons between the atoms, as in an electride, count as an atom's unless the density has a maximum there."], "values": {"mean_charges_e": {"Zr": 1.69, "In": -0.97, "C": -2.13, "N": -1.98}, "charges_of_unlike_sites_e": {"Zr1": 1.95, "Zr2": 1.9, "Zr3": 1.5, "Zr4": 1.65}, "mean_basin_volumes_Å3": {"Zr": 13.7, "In": 28.4, "C": 14.5, "N": 12.9}}, "structure": {"cell": {"a": 3.327, "c": 20.214}, "sites": [["Zr", "1a", 0, 0, 0], ["Zr", "1b", 0, 0, 0.5], ["Zr", "2d", "1/3", "2/3", 0.125], ["Zr", "2d", "1/3", "2/3", 0.3722], ["In", "2c", 0, 0, 0.247], ["C", "2d", "1/3", "2/3", 0.5702], ["N", "2d", "1/3", "2/3", 0.9355]], "relaxed_in": "r²SCAN", "starting_structure": "a calculated one from the Open Quantum Materials Database"}, "ground_state": {"method": "r²SCAN", "program": "our DFT code", "energy_above_hull_meV_per_atom": 33, "magnetic_order": "none"}, "run_times": {"this_property": ["Our DFT code, r²SCAN single point with Bader charges (12 atoms, 450 k-points): 30 s on 4 vCPUs (AMD EPYC)."]}}